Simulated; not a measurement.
{"series": "The ions of IrOₙCl2, in the gas", "what_changes": "the number of O ligands, n", "about": "These values are gathered from the members' own records, and the series may have further members that aren't given here. A pair of members is compared in the methods that have both. The methods disagree on it if two put it in opposite orders, each by more than any stated margin, and it's otherwise too close to tell if one is within that margin. Signs are counted likewise. A percentage is null where the mean size is within the margin. Agreement between methods doesn't show that they're right.", "quantities": [{"quantity": "the vertical ionisation energy, in eV", "methods_and_checks": ["Single points in PySCF, in a triple-zeta basis with diffuse functions (quadruple zeta for CCSD(T)), on ωB97X-D3(BJ) structures, with a shared spin–orbit shift and, unless the value is vertical, zero-point energy. A member may never have been made. The check that follows covers only the members that are marked as within it. On 24 measured vertical ionisation energies of transition metals' compounds (d⁰ and d¹⁰ halides and oxides, metallocenes and two carbonyls), ωB97M-V is off by a mean of 0.22 eV (2.3%), which passes the limit of 5% that was set beforehand, as do its trends."], "members": [{"member": "IrCl2", "ωB97M-V": 10.1, "PBE0-D3(BJ)": 9.8, "r²SCAN-D4": 9.73, "B2GP-PLYP-D3(BJ)": 9.91, "CCSD(T)": 10.0}, {"member": "IrOCl2", "note": "ωB97M-V is 0.37 eV from CCSD(T) for this value, so the main value is unsure.", "ωB97M-V": 10.02, "PBE0-D3(BJ)": 9.85, "r²SCAN-D4": 9.54, "B2GP-PLYP-D3(BJ)": 9.49, "CCSD(T)": 9.65}, {"member": "IrO2Cl2", "note": "ωB97M-V is 0.61 eV from CCSD(T) for this value, so the main value is unsure. CCSD(T) is unsure, since its triples move it by 0.63 eV for this value. Its own record has more doubts.", "ωB97M-V": 10.28, "PBE0-D3(BJ)": 10.1, "r²SCAN-D4": 9.76, "B2GP-PLYP-D3(BJ)": 9.14, "CCSD(T)": 9.67}], "agreement": {"margin": 0.05, "all methods": {"on_each_member's_sign": {"agree": 3, "disagree": 0}, "on_each_pair's_order": {"agree": 0, "disagree": 2, "too_close_to_tell": 1}}, "PBE0-D3(BJ) against ωB97M-V": {"on_each_member's_sign": {"agree": 3, "disagree": 0}, "on_each_pair's_order": {"agree": 2, "disagree": 0, "too_close_to_tell": 1}, "mean_difference": -0.217, "mean_absolute_difference_as_percent_of_the_mean_size": 2.1, "mean_absolute_difference_in_changes_between_members_as_percent_of_their_mean_size": 50.0}, "r²SCAN-D4 against ωB97M-V": {"on_each_member's_sign": {"agree": 3, "disagree": 0}, "on_each_pair's_order": {"agree": 2, "disagree": 0, "too_close_to_tell": 1}, "mean_difference": -0.457, "mean_absolute_difference_as_percent_of_the_mean_size": 4.5, "mean_absolute_difference_in_changes_between_members_as_percent_of_their_mean_size": 57.7}, "B2GP-PLYP-D3(BJ) against ωB97M-V": {"on_each_member's_sign": {"agree": 3, "disagree": 0}, "on_each_pair's_order": {"agree": 1, "disagree": 2}, "mean_difference": -0.62, "mean_absolute_difference_as_percent_of_the_mean_size": 6.1, "mean_absolute_difference_in_changes_between_members_as_percent_of_their_mean_size": 365.4}, "CCSD(T) against ωB97M-V": {"on_each_member's_sign": {"agree": 3, "disagree": 0}, "on_each_pair's_order": {"agree": 1, "disagree": 1, "too_close_to_tell": 1}, "mean_difference": -0.36, "mean_absolute_difference_as_percent_of_the_mean_size": 3.6, "mean_absolute_difference_in_changes_between_members_as_percent_of_their_mean_size": 196.2}}}, {"quantity": "the adiabatic ionisation energy, in eV", "methods_and_checks": ["Single points in PySCF, in a triple-zeta basis with diffuse functions (quadruple zeta for CCSD(T)), on ωB97X-D3(BJ) structures, with a shared spin–orbit shift and, unless the value is vertical, zero-point energy. A member may never have been made. Each ion has the lowest form that any start reached. Other isomers weren't searched for, and may lie lower. The check that follows covers only the members that are marked as within it. On 23 measured adiabatic ionisation energies of transition metals' compounds (small oxides, carbonyls, Cp compounds and three monofluorides), ωB97M-V is off by a mean of 0.22 eV (2.9%), which passes the limit of 5% that was set beforehand, as do its trends."], "members": [{"member": "IrCl2", "ωB97M-V": 10.08, "PBE0-D3(BJ)": 9.77, "r²SCAN-D4": 9.72, "B2GP-PLYP-D3(BJ)": 9.89, "CCSD(T)": 9.98}, {"member": "IrOCl2", "ωB97M-V": 9.81, "PBE0-D3(BJ)": 9.67, "r²SCAN-D4": 9.46, "B2GP-PLYP-D3(BJ)": 9.45, "CCSD(T)": 9.58}, {"member": "IrO2Cl2", "note": "ωB97M-V is 0.38 eV from CCSD(T) for this value, so the main value is unsure. In the reference determinant of B2GP-PLYP-D3(BJ), IrO2Cl2 is a mixture of spins (⟨S²⟩ is 0.96, against 0.75 for a pure doublet), which makes B2GP-PLYP-D3(BJ) less sure.", "ωB97M-V": 10.07, "PBE0-D3(BJ)": 9.94, "r²SCAN-D4": 9.73, "B2GP-PLYP-D3(BJ)": 9.21, "CCSD(T)": 9.69}], "agreement": {"margin": 0.05, "all methods": {"on_each_member's_sign": {"agree": 3, "disagree": 0}, "on_each_pair's_order": {"agree": 1, "disagree": 2}}, "PBE0-D3(BJ) against ωB97M-V": {"on_each_member's_sign": {"agree": 3, "disagree": 0}, "on_each_pair's_order": {"agree": 2, "disagree": 0, "too_close_to_tell": 1}, "mean_difference": -0.193, "mean_absolute_difference_as_percent_of_the_mean_size": 1.9, "mean_absolute_difference_in_changes_between_members_as_percent_of_their_mean_size": 66.7}, "r²SCAN-D4 against ωB97M-V": {"on_each_member's_sign": {"agree": 3, "disagree": 0}, "on_each_pair's_order": {"agree": 2, "disagree": 0, "too_close_to_tell": 1}, "mean_difference": -0.35, "mean_absolute_difference_as_percent_of_the_mean_size": 3.5, "mean_absolute_difference_in_changes_between_members_as_percent_of_their_mean_size": 7.4}, "B2GP-PLYP-D3(BJ) against ωB97M-V": {"on_each_member's_sign": {"agree": 3, "disagree": 0}, "on_each_pair's_order": {"agree": 1, "disagree": 1, "too_close_to_tell": 1}, "mean_difference": -0.47, "mean_absolute_difference_as_percent_of_the_mean_size": 4.7, "mean_absolute_difference_in_changes_between_members_as_percent_of_their_mean_size": 248.1}, "CCSD(T) against ωB97M-V": {"on_each_member's_sign": {"agree": 3, "disagree": 0}, "on_each_pair's_order": {"agree": 2, "disagree": 0, "too_close_to_tell": 1}, "mean_difference": -0.237, "mean_absolute_difference_as_percent_of_the_mean_size": 2.4, "mean_absolute_difference_in_changes_between_members_as_percent_of_their_mean_size": 103.7}}}, {"quantity": "the adiabatic electron affinity, in eV", "methods_and_checks": ["Single points in PySCF, in a triple-zeta basis with diffuse functions (quadruple zeta for CCSD(T)), on ωB97X-D3(BJ) structures, with a shared spin–orbit shift and, unless the value is vertical, zero-point energy. A member may never have been made. Each ion has the lowest form that any start reached. Other isomers weren't searched for, and may lie lower. The check that follows covers only the members that are marked as within it. On 36 measured adiabatic electron affinities of transition metals' compounds (mostly oxides and carbonyls, with only two halides), ωB97M-V is off by a mean of 0.20 eV (9.8%), which passes the limit of 12% that was set beforehand, as do its trends."], "members": [{"member": "IrCl2", "ωB97M-V": 3.04, "PBE0-D3(BJ)": 2.94, "r²SCAN-D4": 2.88, "B2GP-PLYP-D3(BJ)": 3.06, "CCSD(T)": 3.06}, {"member": "IrOCl2", "ωB97M-V": 2.89, "PBE0-D3(BJ)": 2.75, "r²SCAN-D4": 2.64, "B2GP-PLYP-D3(BJ)": 2.71, "CCSD(T)": 2.8}, {"member": "IrO2Cl2", "note": "ωB97M-V is 0.38 eV from CCSD(T) for this value, so the main value is unsure. In the reference determinant of B2GP-PLYP-D3(BJ), IrO2Cl2 is a mixture of spins (⟨S²⟩ is 0.96, against 0.75 for a pure doublet), which makes B2GP-PLYP-D3(BJ) less sure.", "ωB97M-V": 4.29, "PBE0-D3(BJ)": 4.08, "r²SCAN-D4": 3.96, "B2GP-PLYP-D3(BJ)": 4.82, "CCSD(T)": 4.67}], "agreement": {"margin": 0.05, "all methods": {"on_each_member's_sign": {"agree": 3, "disagree": 0}, "on_each_pair's_order": {"agree": 3, "disagree": 0}}, "PBE0-D3(BJ) against ωB97M-V": {"on_each_member's_sign": {"agree": 3, "disagree": 0}, "on_each_pair's_order": {"agree": 3, "disagree": 0}, "mean_difference": -0.15, "mean_absolute_difference_as_percent_of_the_mean_size": 4.4, "mean_absolute_difference_in_changes_between_members_as_percent_of_their_mean_size": 7.9}, "r²SCAN-D4 against ωB97M-V": {"on_each_member's_sign": {"agree": 3, "disagree": 0}, "on_each_pair's_order": {"agree": 3, "disagree": 0}, "mean_difference": -0.247, "mean_absolute_difference_as_percent_of_the_mean_size": 7.2, "mean_absolute_difference_in_changes_between_members_as_percent_of_their_mean_size": 12.1}, "B2GP-PLYP-D3(BJ) against ωB97M-V": {"on_each_member's_sign": {"agree": 3, "disagree": 0}, "on_each_pair's_order": {"agree": 3, "disagree": 0}, "mean_difference": 0.123, "mean_absolute_difference_as_percent_of_the_mean_size": 7.1, "mean_absolute_difference_in_changes_between_members_as_percent_of_their_mean_size": 50.7}, "CCSD(T) against ωB97M-V": {"on_each_member's_sign": {"agree": 3, "disagree": 0}, "on_each_pair's_order": {"agree": 3, "disagree": 0}, "mean_difference": 0.103, "mean_absolute_difference_as_percent_of_the_mean_size": 4.8, "mean_absolute_difference_in_changes_between_members_as_percent_of_their_mean_size": 33.6}}}, {"quantity": "the peak of the total cross section for ionisation by electrons, in Å²", "methods_and_checks": ["The binary-encounter-Bethe (BEB) model, on PySCF's Hartree–Fock orbitals with its threshold moved to DFT's ionisation energy, or on G₀W₀'s levels from ωB97X-D3(BJ). Both have core potentials beyond Ne. On 1 measured peak cross section of a transition metal's compound, BEB on Hartree–Fock's levels is off by 0.30 Å² (2.0%), but that is too few to judge."], "members": [{"member": "IrCl2", "BEB on Hartree–Fock's levels": 10.7, "BEB on G₀W₀'s levels": 12.7}, {"member": "IrOCl2", "BEB on Hartree–Fock's levels": 11.5, "BEB on G₀W₀'s levels": 13.7}, {"member": "IrO2Cl2", "note": "In the reference determinant of B2GP-PLYP-D3(BJ), IrO2Cl2 is a mixture of spins (⟨S²⟩ is 0.96, against 0.75 for a pure doublet), which makes B2GP-PLYP-D3(BJ) less sure.", "BEB on Hartree–Fock's levels": 12.2, "BEB on G₀W₀'s levels": 14.4}], "agreement": {"BEB on G₀W₀'s levels against BEB on Hartree–Fock's levels": {"on_each_member's_sign": {"agree": 3, "disagree": 0}, "on_each_pair's_order": {"agree": 3, "disagree": 0}, "mean_difference": 2.13, "mean_absolute_difference_as_percent_of_the_mean_size": 18.6, "mean_absolute_difference_in_changes_between_members_as_percent_of_their_mean_size": 13.3}}}, {"quantity": "the mean static electronic polarisability, in Å³", "methods_and_checks": ["ωB97M-V without its VV10 term, in PySCF, with all electrons in x2c-TZVPPall and diffuse functions. The polarisability is the electronic part alone, from the dipole in small static fields. The check that follows covers only the members that are marked as within it. On 16 measured polarisabilities (of hydrides, halides, three metallocenes and OsO4), ωB97M-V is off by a mean of 0.31 Å³ (3.6%), which passes the limit of 6% that was set beforehand, as do its trends."], "members": [{"member": "IrCl2", "ωB97M-V": 10.2}, {"member": "IrOCl2", "ωB97M-V": 10.4}, {"member": "IrO2Cl2", "note": "In the reference determinant of B2GP-PLYP-D3(BJ), IrO2Cl2 is a mixture of spins (⟨S²⟩ is 0.96, against 0.75 for a pure doublet), which makes B2GP-PLYP-D3(BJ) less sure.", "ωB97M-V": 11.1}]}]}